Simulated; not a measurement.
{"formula": "Mn23B6", "space_group": "Fm-3m", "property": "plasma frequency and Fermi velocity", "method": {"name": "r²SCAN", "program": "The DFT code and BoltzTraP2 26.3.1", "known_error": "In our tests on 28 metals, its plasma frequencies missed the measured ones by 13% in the median and were mostly too high, most of all in the magnets Fe and FeSn, at 1.7 and 2.6 times the measured."}, "notes": ["BoltzTraP2 interpolated the bands from 1305 irreducible k-points. The sums over the Fermi surface are at 300 K, without spin–orbit coupling, averaged over magnetic domains. The plasma frequency is Drude's, unscreened. All electrons are taken to have one mean free path λ, which isn't calculated. Correlations that make electrons heavier are left out.", "These are the figures of the magnetic order that is given, and can change much with that order.", "The remaining notes are on the crystal's structure and ground state.", "r²SCAN can give a metal moments that are too large, or that the real one lacks, and can choose the wrong order.", "r²SCAN's large moments on Mn made several metals' volumes over 5% too large in our tests."], "caution": "The crystal's structure or ground state is in some doubt; see the notes after the results.", "structure": {"cell": {"a": 10.929}, "sites": [["Mn", "4a", 0, 0, 0], ["Mn", "8c", 0.25, 0.25, 0.25], ["Mn", "32f", 0.382, 0.382, 0.382], ["Mn", "48h", 0, 0.171, 0.171], ["B", "24e", 0.2803, 0, 0]], "relaxed_in": "r²SCAN", "starting_structure": "a calculated one from the Alexandria database"}, "values": {"plasma_frequency_eV": 1.01, "rms_fermi_velocity_1e5_m_per_s": 0.89, "resistivity_times_mean_free_path_1e-16_ohm_m2": 49.1, "spin_polarisation_of_current_percent": 13}, "ground_state": {"method": "r²SCAN", "program": "dft", "energy_above_hull_meV_per_atom": 41, "magnetic_order": "ferrimagnetic", "kind_of_order_is_decided_in_this_method": false}, "notes_on_the_results": {"notes": ["The mean plasma frequency is 0.76 eV for the majority spin and 0.66 eV for the minority spin, which add in squares. In these sums the two spins have 0.17 and 0.38 states per eV and atom, with root-mean-square velocities of 1.21 and 0.71 × 10⁵ m/s. With one relaxation time, the current's spin polarisation is 13%, in favour of the majority spin.", "The remaining notes are on the crystal's structure and ground state.", "The magnetic order is undecided, since the lowest states are too close to rank with confidence.", "A non-collinear magnetic order, of which none was calculated, is likely to be lower.", "In its magnetic order, a distortion strains the crystal by up to 0.8% and shifts atoms by up to 0.07 Å, which is averaged out in the structure that is given."]}, "run_times": {"this_property": ["r²SCAN single point with band energies, 16 runs (29 atoms, 300 k-points, spin-polarised): from 2.1 min (bands at 68 k-points) to 6.9 min (bands at 217 k-points) on 16 vCPUs (AMD EPYC), summing to 64 min.", "BoltzTraP2, band interpolation and Boltzmann transport, 4 runs (29 atoms): from 7 s (24 bands, 68 irreducible k-points) to 13 s (25 bands, 1,305 irreducible k-points) on 4 vCPUs (AMD EPYC), summing to 38 s.", "Together these used 17 vCPU-hours."]}}